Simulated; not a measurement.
{"formula": "BaMgIrZn2", "space_group": "P4/mmm", "property": "orbital make-up of the electronic states", "method": {"name": "r²SCAN, with Löwdin's projections of the states", "program": "our DFT code", "known_error": "In our tests on 61 crystals, our DFT code and VASP agreed within 0.05 eV on a centre and 1 point on a share nine times in ten, but another choice of orbitals often changes a share by 10 to 60% of itself, and typically moves a centre by 0.1 eV, or by 0.3 for an early metal's d and 0.7 for a metal's p."}, "notes": ["Our DFT code projects the states on free atoms' orbitals, made orthogonal by Löwdin's method, and our own script averages over energy, so counts and shares are approximate.", "A shell's centre is the mean energy of the middle 80% of its filled states, over all its element's atoms, and its marks are the means around their 10% and 90% points. Its count includes its share of the bonds, so a formally empty shell has one too.", "In our tests against measurement (in arXiv:1505.05245 and arXiv:2007.11150), r²SCAN put the d states of Zn and Cd 1.6 to 3.2 eV too high.", "Energies are from the Fermi level, and states are counted down to −12 eV, or −17 for Ba 5p and Zn 3d. A shell may have gaps between its marks, so its centre is a mean and needn't be a level. Weight in a distant band can pull a mark far out, and the centre too.", "Densities of states are of both spins, and are converged to about 5%, except beside narrow peaks and in dips. Those at the Fermi level are averaged over about 0.1 eV, so beside a steep edge they take in its tail.", "The empty d shell of Ba is projected on for the shares, and not for the counts.", "The d shell of Ba is wide enough to take in part of the neighbours' states, so its weight at the Fermi level can be too high.", "These states are calculated without spin–orbit coupling, which would split Ba 5p and Ir 5d."], "caution": "Some of these results are doubtful; see the notes after them.", "structure": {"cell": {"a": 4.932, "c": 4.959}, "sites": [["Ba", "1a", 0, 0, 0], ["Mg", "1c", 0.5, 0.5, 0], ["Ir", "1d", 0.5, 0.5, 0.5], ["Zn", "2e", 0, 0.5, 0.5]], "relaxed_in": "r²SCAN", "starting_structure": "a calculated one from the Alexandria database"}, "values": {"filled_shells": {"Ba 5p": {"electrons_per_atom": 6.0, "centre_eV": -14.21, "lower_mark_eV": -14.3, "upper_mark_eV": -14.1}, "Ir 5d": {"electrons_per_atom": 8.8, "centre_eV": -2.33, "lower_mark_eV": -3.8, "upper_mark_eV": -1.5}, "Zn 3d": {"electrons_per_atom": 10.0, "centre_eV": -6.84, "lower_mark_eV": -7.1, "upper_mark_eV": -6.7}}, "states_at_the_fermi_level_per_eV_per_atom": 0.53, "mean_states_per_eV_per_atom_in_ranges_from_the_fermi_level": {"−1.5 to 0 eV": 0.37, "−0.3 to 0 eV": 0.46, "0 to 0.3 eV": 0.39, "0 to 1.5 eV": 0.39}, "shares_at_the_fermi_level_percent": {"Ba 5d": 37, "Ir 5d": 9, "Zn 3d": 1, "the rest": 53}, "states_at_the_fermi_level_per_eV_per_atom_of_its_element": {"Ba 5d": 0.99, "Ir 5d": 0.25, "Zn 3d": 0.012}}, "ground_state": {"method": "r²SCAN", "program": "our DFT code", "energy_above_hull_meV_per_atom": 32, "magnetic_order": "none"}, "notes_on_the_results": {"notes": ["Within 1.5 eV of the Fermi level the density of states, per eV and atom and averaged over about 0.1 eV, is highest (0.67) at +0.85 eV. It stays above half of that from +0.53 to +1.18 eV. Within 1.5 eV of the Fermi level it is lowest (0.15) at the upper end of that range.", "The rest of the states lies in shells that aren't named, such as most elements' outer s, or in no orbital, as between the atoms. At the Fermi level it is so large that the named shells are a poor description. Most metals' empty p shells aren't projected on, so their neighbours' counts and shares take in part of that weight."]}, "run_times": {"this_property": ["Our DFT code, r²SCAN single point with density of states, 2 runs (5 atoms, 7×7×7 k-mesh, 13×13×13 k-mesh for the density of states): 23 to 25 s each on 4 vCPUs (AMD EPYC).", "Of these, the runs added for the analysis of the shells (methods run: r²SCAN) used 1.7 vCPU-minutes.", "Of these, the runs added for the analysis of the Fermi level (methods run: r²SCAN) used 92 vCPU-seconds.", "A calculation may also rest on runs that weren't added for it."]}}